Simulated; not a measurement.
{"molecule": "GaCl2I", "what": "The cross section and rate for the ionisation of dichloroiodogallium by electrons, with its polarisability, in the gas", "formula": "Cl2GaI", "about": "Each species is calculated as one molecule in vacuum, in its lowest form found. Molecules are chosen to fill series, and some have never been made.", "series": ["The ions of MCl2I, in the gas", "The ions of GaIX2, in the gas", "The ions of GaCl2X, in the gas", "The ions of GaClₙI, in the gas", "The ions of GaCl₃₋ₙIₙ, in the gas"], "method": {"structure": "The lowest form found of the neutral, a singlet, from starts that the learned potential OrbMol-v2 proposed. It was relaxed in ωB97X-D3(BJ), in PySCF.", "cross_section": "The binary-encounter-Bethe (BEB) model of Kim and Rudd (Phys. Rev. A 50, 3954), a formula with no fitted constant, on the binding and kinetic energies of Hartree–Fock orbitals from PySCF 2.15.1. Those are in def2-TZVP. The level with the largest share (92%) of the orbital that ωB97X-D3(BJ)'s ion lacks is moved to ωB97M-V's vertical ionisation energy, as is any that lies above that, and the others keep Hartree–Fock's energies, which are often too deep. The rates depend strongly on those levels, so they're rougher than the peak. It's the total over all the ions that a collision gives, but leaves out excitation followed by autoionisation. Orbitals of like energies are listed together. Atoms beyond Ne have that basis uncontracted, and SBKJC core potentials, after Huo and Kim (Chem. Phys. Lett. 319, 576). Ionisation from those cores is left out.", "on_G₀W₀'s_levels": "The same sum, on ωB97X-D3(BJ)'s orbitals in that basis, with their binding energies from PySCF's G₀W₀ (density-fitted, by analytic continuation), and with no level moved. Each estimates a band of the photoelectron spectrum, without spin–orbit coupling, though beyond about 20 eV a real band often breaks up into satellites. Levels that DFT puts deeper than 40 eV only keep DFT's energies, and are marked so. A level's make-up is Löwdin's, in the free atoms' orbitals.", "dipole_and_polarisability": "ωB97M-V without its VV10 term, in PySCF, with all electrons in x2c-TZVPPall and diffuse functions. The polarisability is the electronic part alone, from the dipole in small static fields."}, "checks_against_measurements": ["On 13 measured peak cross sections of main-group molecules (etchants, CO2 and halides of Si, Ga, Ge and Sn), BEB on Hartree–Fock's levels is off by a mean of 1.54 Å² (20.6%), and it misses the limits that were set beforehand (20% in values, 50% in their differences, and 85% of those with the right sign). Its mean signed error is -9.8%, and its largest is 3.71 Å². Its differences between related molecules are 38% off, and 10 of the 11 that are clearly not zero have the right sign. On those 13, BEB on G₀W₀'s levels is off by 22.7%, and misses the limits too. On 7 more (alcohols, oxides of nitrogen and C2H2), which are too few to judge, the two are off by 12.5% and 20.6%, or 16.1% and 19.5% with a rough value for SiMe4.", "The rates, and the cross sections away from the peak, aren't checked.", "On 240 measured photoelectron bands up to 20 eV, of 50 small closed-shell molecules with no metal (matched in order), G₀W₀ is off by a mean of 0.24 eV (1.6%) and at most 1.0 eV, which passes the limit of 3% that was set beforehand. On 58 measured first bands of closed shells, many with heavy atoms, G₀W₀ is off by a mean of 0.15 eV (1.3%) and at most 0.5 eV, which passes the limit of 3% that was set beforehand. Radicals' aren't checked.", "On 16 measured polarisabilities (of hydrides, halides, three metallocenes and OsO4), ωB97M-V is off by a mean of 0.31 Å³ (3.6%), which passes the limit of 6% that was set beforehand, as do its trends. It had no case like this one, so this counts as unchecked."], "vertical_ionisation_energy_eV": {"ωB97M-V": 10.22, "PBE0-D3(BJ)": 10.17, "r²SCAN-D4": 10.03, "B2GP-PLYP-D3(BJ)": 10.23, "CCSD(T)": 10.28}, "Hartree–Fock_orbitals_[binding_eV,kinetic_eV,electrons]": [[10.9, 14.8, 2, "moved to the ionisation energy"], [11.0, 14.0, 2], [12.2, 24.2, 2], [12.9, 25.2, 4], [13.5, 21.7, 2], [13.9, 20.2, 2], [14.4, 25.8, 2], [16.9, 22.0, 2], [25.0, 13.4, 2], [29.4, 30.6, 2], [29.9, 26.9, 2], [34.6, 345.8, 10], [125.7, 166.7, 6], [181.6, 88.5, 2]], "BEB_cross_section_Å²": {"12 eV": 0.484, "15 eV": 2.31, "20 eV": 5.77, "30 eV": 9.91, "50 eV": 12.9, "70 eV": 13.3, "100 eV": 12.6, "200 eV": 9.75, "500 eV": 5.72, "1000 eV": 3.5}, "its_peak": {"eV": 66, "Å²": 13.3}, "BEB_rate_coefficient_for_Maxwellian_electrons_m³_per_s": {"kT = 2 eV": {"value": 3.4e-16, "with_the_methods'_highest_and_lowest_ionisation_energies": [3.3e-16, 3.5e-16]}, "kT = 3 eV": {"value": 3e-15, "with_the_methods'_highest_and_lowest_ionisation_energies": [2.9e-15, 3.1e-15]}, "kT = 5 eV": {"value": 2e-14, "with_the_methods'_highest_and_lowest_ionisation_energies": [2e-14, 2e-14]}, "kT = 10 eV": {"value": 1e-13, "with_the_methods'_highest_and_lowest_ionisation_energies": [1e-13, 1e-13]}}, "on_G₀W₀'s_levels": {"G₀W₀_levels_[binding_eV,kinetic_eV,electrons,make-up]": [[10.6, 15.4, 4, "91% I 5p"], [11.7, 27.5, 2, "61% Cl 3p, 35% I 5p"], [12.1, 26.3, 4, "98% Cl 3p"], [12.8, 21.7, 2, "83% Cl 3p"], [13.1, 19.9, 2, "56% Cl 3p, 26% I 5p"], [13.6, 26.7, 2, "83% Cl 3p"], [15.9, 22.6, 2, "49% Cl 3p, 27% Ga 4s"], [21.7, 19.1, 2, "80% I 5s"], [24.9, 81.5, 2, "71% Cl 3s"], [25.5, 84.7, 2, "67% Cl 3s"], [28.2, 350.1, 6, "99% Ga 3d"], [28.3, 285.4, 4, "82% Ga 3d"], [107.5, 165.6, 6, "100% Ga 3p", "DFT's"], [158.3, 87.9, 2, "100% Ga 3s", "DFT's"]], "BEB_cross_section_Å²": {"12 eV": 0.492, "15 eV": 2.74, "20 eV": 6.42, "30 eV": 10.9, "50 eV": 13.9, "70 eV": 14.3, "100 eV": 13.5, "200 eV": 10.5, "500 eV": 6.2, "1000 eV": 3.81}, "its_peak": {"eV": 65, "Å²": 14.3}, "BEB_rate_coefficient_for_Maxwellian_electrons_m³_per_s": {"kT = 2 eV": 3.8e-16, "kT = 3 eV": 3.4e-15, "kT = 5 eV": 2.2e-14, "kT = 10 eV": 1.1e-13}, "agreement": "Its first level, at 10.52 eV, is 1% above ωB97M-V's vertical ionisation energy without its spin–orbit shift. Its peak is 8% above that on Hartree–Fock's levels, and its rate at kT = 3 eV is 13% above theirs."}, "in_ωB97M-V": {"dipole_moment_D": 1.01, "mean_polarisability_Å³": 13.4}, "atoms_in_ωB97X-D3(BJ)_Å": "Ga 0.000 0.000 0.000; Cl -0.528 -0.042 -2.047; Cl 1.556 1.304 0.592; I -1.148 -1.396 1.618", "run_times": ["ωB97X-D3(BJ) relaxations of a neutral species, with its vibrations, and its single points in four functionals and with spin–orbit coupling, and its ions at that structure, its Hartree–Fock orbitals and its dipole in small fields, in PySCF (4 atoms): 480 s on 4 vCPUs (AMD EPYC).", "ωB97X-D3(BJ) single points of a neutral and its cation, with the neutral's Hartree–Fock orbitals and G0W0 levels, in PySCF (4 atoms): 75 s on 4 vCPUs (AMD EPYC)."]}